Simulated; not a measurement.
{"formula": "Zr2PtGa3", "space_group": "Fmmm", "property": "relaxed structure and formation energy", "method": {"name": "r²SCAN", "program": "dft", "known_error": "On alloys and other crystals with few anions or none in our tests, it missed measured formation enthalpies by 0.05 eV per atom and volumes by 1.5% on average. Its competing phases and elements may have used any of our builds. Put on one zero, their energies agreed within 0.13 meV per atom in nine of ten, but about one magnetic run in fifty ended in another state."}, "notes": ["A learned potential took the relaxation's first steps, and DFT finished it. No distortion of lower symmetry was looked for, except any that an order of spins or orbitals brings, so the crystal may be unstable against one.", "The values with spin–orbit coupling rest on a further run, with no atom moved and the spins started along c. All the others leave it out.", "The hull is built from a list of measured and predicted phases of these elements, in the same method. Most of those were relaxed by a learned potential and then loosely by DFT, which in a few left the potential's cell as it was.", "In our tests the cohesive energies of 22 transition metals missed by 0.4 eV per atom on average, and a compound carries its elements' errors in proportion.", "The states at the Fermi level are averaged over about 0.1 eV.", "A label such as Zr1 counts that element's sites, in the structure's order.", "The formation energy is relative to ω-Zr (lower in r²SCAN than its usual form), fcc Pt and α-Ga.", "Our list of phases has no other structure of this formula, so none was compared."], "caution": "Some of these results are doubtful; see the notes after them.", "values": {"formation_energy_eV_per_atom": -0.774, "energy_above_hull_meV_per_atom": 87, "cohesive_energy_eV_per_atom": 5.04, "band_gap_eV": 0.0, "states_at_fermi_level_per_eV_per_atom": 0.39, "unenhanced_sommerfeld_coefficient_mJ_per_K2_per_mol_of_atoms": 0.93, "density_g_per_cm3": 9.29, "volume_Å3_per_atom": 17.48, "magnetic_order": "ferromagnetic", "kind_of_order_is_decided_in_this_method": false, "net_moment_μB_per_formula_unit": 0.19, "formation_energy_with_spin_orbit_eV_per_atom": -0.771, "band_gap_with_spin_orbit_eV": 0.0, "states_at_fermi_level_with_spin_orbit_per_eV_per_atom": 0.37, "dimensions_of_bonding": 3, "is_polar": false, "nearest_neighbours_Å": {"Pt–Ga": 2.49, "Zr–Ga": 2.94, "Zr–Pt": 2.95}, "neighbours": {"Zr1": "4 Pt at 2.95 Å, 8 Ga (4 at 2.98 and 4 at 3.00 Å) and 2 Zr at 3.23 Å", "Zr2": "10 Ga (4 at 2.94 and 6 at 2.99 Å), 2 Pt at 3.03 Å and 2 Zr at 3.20 and 3.27 Å", "Pt": "5 Ga (1 at 2.49, 2 at 2.50 and 2 at 3.23 Å) and 6 Zr (4 at 2.95 and 2 at 3.03 Å)", "Ga1": "3 Pt (1 at 2.49 and 2 at 3.23 Å), 2 Ga at 2.50 Å and 6 Zr (4 at 2.98 and 2 at 2.99 Å)", "Ga2": "1 Pt at 2.50 Å, 4 Ga (1 at 2.50, 1 at 2.51 and 2 at 3.23 Å) and 6 Zr (2 at 2.94, 2 at 2.99 and 2 at 3.00 Å)"}, "lowest_mixture_of_other_formulas": [{"formula": "ZrGa2", "space_group": "Imma", "share_of_atoms": 0.5, "formation_energy_eV_per_atom": -0.642, "structure_is_from": "our own calculations"}, {"formula": "ZrPtGa", "space_group": "P-62c", "share_of_atoms": 0.5, "formation_energy_eV_per_atom": -1.08, "structure_is_from": "the Materials Project"}], "energy_above_that_mixture_meV_per_atom": 87}, "structure": {"cell": {"a": 6.468, "b": 8.582, "c": 15.118}, "sites": [["Zr", "8f", 0.25, 0.25, 0.25], ["Zr", "8g", 0.2474, 0, 0], ["Pt", "8i", 0, 0, 0.17], ["Ga", "8i", 0, 0, 0.3346], ["Ga", "16m", 0, 0.2472, 0.083]], "relaxed_in": "r²SCAN", "before_relaxation": {"source": "a calculated one from the Alexandria database", "space_group": "Fmmm", "cell": {"a": 6.422, "b": 8.713, "c": 15.264}, "sites": [["Zr", "8f", 0.25, 0.25, 0.25], ["Zr", "8g", 0.2479, 0, 0], ["Pt", "8i", 0, 0, 0.1687], ["Ga", "8i", 0, 0, 0.3336], ["Ga", "16m", 0, 0.2473, 0.0831]]}}, "notes_on_the_results": {"notes": ["The ZrGa₂ in the mixture lies 26 meV per atom below a measured form, which is in space group Cmmm (COD 1522709).", "The magnetic order is undecided, since the lowest states are too close to rank with confidence. DFT often gives a metal weak moments that the real one lacks, so this one's may not be real."]}, "run_times": {"relaxation_and_ground_state": ["The learned potential PET-MAD, first guess at the structure, which DFT may not use (12 atoms): 12 s on 4 vCPUs (AMD EPYC).", "r²SCAN single point, 7 runs (12 atoms): from 27 s (48 k-points, spin-polarised) to 51 s (189 k-points, spin-polarised, light settings) on 4 vCPUs (Intel Xeon), summing to 4.5 min.", "r²SCAN single point, 6 runs: from 9 s (12 atoms, 504 k-points) to 64 s (24 atoms, 96 k-points, spin-polarised, light settings) on 16 vCPUs, summing to 4.0 min.", "r²SCAN relaxation (12 atoms, 189 k-points, spin-polarised, 5 steps): 40 s on 16 vCPUs (Intel Xeon).", "r²SCAN single point with band energies (12 atoms, 504 k-points, bands at 183 k-points, spin-polarised): 52 s on 16 vCPUs (Intel Xeon).", "r²SCAN single point with density of states (12 atoms, 96 k-points, 768-point k-mesh for the density of states, spin-polarised): 29 s on 16 vCPUs (Intel Xeon).", "r²SCAN+SOC single point with density of states (12 atoms, 96 k-points, 768-point k-mesh for the density of states): 57 s on 16 vCPUs (Intel Xeon).", "Together these used 2.2 vCPU-hours."]}}